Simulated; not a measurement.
{"formula": "Hf2CuSi", "space_group": "P2_1/m", "property": "electric field gradients and quadrupole couplings", "method": {"name": "r²SCAN", "program": "dft", "known_error": "In our tests on 74 crystals, 83 quadrupole couplings of various elements lay typically 10% from the measured ones, and within 25% four times in five, though small ones can be far off."}, "notes": ["The gradients are for atoms at rest. Vzz is the tensor's principal value of largest size. A coupling is the size of eQVzz/h, for the isotope's tabulated quadrupole moment Q (Stone, IAEA, INDC(NDS)-0833, 2021). A site's number counts its element's sites in the structure's order.", "Spin–orbit coupling is left out, which can move the gradients at and beside Hf. In our tests it moved some heavy elements' by next to nothing, and Bi's in Bi₂Se₃ by over half."], "caution": "Some of these results are doubtful; see the notes after them.", "structure": {"cell": {"a": 5.283, "b": 3.677, "c": 7.568, "beta": 110.81}, "sites": [["Hf", "2e", 0.2076, 0.25, 0.4242], ["Hf", "2e", 0.2089, 0.25, 0.93], ["Cu", "2e", 0.6473, 0.25, 0.7878], ["Si", "2e", 0.6494, 0.25, 0.2886]], "relaxed_in": "r²SCAN", "starting_structure": "a calculated one from the Alexandria database"}, "values": {"sites": {"Hf1": {"Vzz_1e21_V_per_m2": -3.07, "asymmetry": 0.48, "isotope": "177Hf", "quadrupole_coupling_size_MHz": 250, "highest_NQR_line_MHz": 52.4}, "Hf2": {"Vzz_1e21_V_per_m2": -6.65, "asymmetry": 0.52, "isotope": "177Hf", "quadrupole_coupling_size_MHz": 542, "highest_NQR_line_MHz": 113}, "Cu": {"Vzz_1e21_V_per_m2": 1.32, "asymmetry": 0.68, "Vzz_axis": "along b", "isotope": "63Cu", "quadrupole_coupling_size_MHz": 7.0, "highest_NQR_line_MHz": 3.76}, "Si": {"Vzz_1e21_V_per_m2": -0.24, "asymmetry": 0.33}}}, "ground_state": {"method": "r²SCAN", "program": "dft", "energy_above_hull_meV_per_atom": 55, "magnetic_order": "none"}, "notes_on_the_results": {"notes": ["By Löwdin's projections, Cu's d orbitals hold 9.58 electrons, and dxy + dx²−y² − (dxz + dyz)/2 − dz² is 0.00, with z along the axis of Vzz. These counts move charge from anions to cations, so they compare only between sites with like neighbours, and to about 0.03 electron. A positive imbalance makes Vzz more positive, but uneven p orbitals, which aren't counted, often outweigh it.", "At Hf1, Hf2 and Si, a coarser mesh of k-points may change the gradient by up to a quarter, or by 0.04 × 10²¹ V/m² where it is small."]}, "run_times": {"this_property": ["r²SCAN single point with electric field gradients, 2 runs (8 atoms): 32 s (1,350 k-points) and 47 s (3,024 k-points) on 16 vCPUs.", "r²SCAN single point (8 atoms, 630 k-points): 19 s on 16 vCPUs (AMD EPYC).", "Together these used 26 vCPU-minutes."]}}